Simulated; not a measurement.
{"formula": "KSbP2Se6", "space_group": "P2_1", "property": "band gap under pressure", "method": {"name": "r²SCAN+rVV10, from cells of slightly less and more volume with the shape and atoms relaxed, at 0 K", "program": "dft", "known_error": "In our tests of r²SCAN on nine mostly stiff crystals without moments, the gap's dE/d ln V was on average 1.0 eV from the measured one and its dE/dP 7 meV per GPa, though a soft crystal's error per GPa can be many times that."}, "notes": ["The slopes leave out spin–orbit coupling, which can change them.", "The remaining notes are on the crystal's structure and ground state.", "The gap in r²SCAN+rVV10 is typically 20 to 30% too narrow, by our tests."], "caution": "Some of these results are doubtful; see the notes after them.", "structure": {"cell": {"a": 6.887, "b": 7.966, "c": 10.01, "beta": 91.14}, "sites": [["K", "2a", 0.1908, 0, 0.0034], ["Sb", "2a", 0.3165, 0.7153, 0.4862], ["P", "2a", 0.1917, 0.2957, 0.323], ["P", "2a", 0.2985, 0.5069, 0.1932], ["Se", "2a", 0.0795, 0.7034, 0.7617], ["Se", "2a", 0.0854, 0.7039, 0.2268], ["Se", "2a", 0.1547, 0.4146, 0.5245], ["Se", "2a", 0.3346, 0.4134, -0.0036], ["Se", "2a", 0.417, 0.0978, 0.3225], ["Se", "2a", 0.4352, 0.0854, 0.6929]], "relaxed_in": "r²SCAN+rVV10", "starting_structure": "a measured one from the Crystallography Open Database"}, "values": {"gap_slope_with_pressure_meV_per_GPa": -61.0, "gap_slope_with_log_volume_eV": 1.11, "least_direct_gap_slope_with_log_volume_eV": 0.77, "hydrostatic_bulk_modulus_GPa": 18.3}, "ground_state": {"method": "r²SCAN+rVV10", "program": "dft", "energy_above_hull_meV_per_atom": 0, "band_gap_eV": 2.08, "band_gap_with_spin_orbit_eV": 1.99, "magnetic_order": "none"}, "notes_on_the_results": {"notes": ["With 2% less and more volume (steps of 0.02 in ln V), and the shape and atoms relaxed, the pressure changes by +0.39 and −0.34 GPa, which is a bulk modulus of 18.3 GPa. Each 1% of volume changes a by 0.23%, b by 0.51% and c by 0.26%, and the angles too.", "The r²SCAN+rVV10 gap changes by −23 meV when squeezed and by +21 meV when stretched, so dE/d ln V is 1.11 eV and dE/dP is −61.0 meV per GPa.", "The least direct gap changes by −16 meV when squeezed and by +15 meV when stretched, so its dE/d ln V is 0.77 eV and its dE/dP is −42.2 meV per GPa.", "A slope of under 1 eV in the volume is within the method's error, so even its sign is unsure."]}, "run_times": {"this_property": ["r²SCAN+rVV10 relaxation in a fixed cell, 9 runs (20 atoms, 72 k-points): from 22 s (1 step) to 86 s (8 steps) on 16 vCPUs (AMD EPYC), summing to 8.8 min.", "r²SCAN+rVV10 single point with band energies, 3 runs (20 atoms, 24 k-points, bands at 41 k-points): 24 to 27 s each on 16 vCPUs (AMD EPYC), summing to 77 s.", "Together these used 2.7 vCPU-hours."]}}